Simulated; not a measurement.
{"formula": "Rb2TeBr6", "space_group": "Fm-3m", "property": "relaxed structure and formation energy", "method": {"name": "r²SCAN+rVV10", "program": "dft", "known_error": "On compounds with a large volume per atom in our tests, it missed measured formation enthalpies by 0.06 eV per atom and volumes by 1.7% on average. Its competing phases and elements may have used one too. Put on one zero, their energies agreed within 0.13 meV per atom in nine of ten, but about one magnetic run in fifty ended in another state."}, "notes": ["A learned potential took the relaxation's first steps, and DFT finished it. No distortion of lower symmetry was looked for, except any that an order of spins or orbitals brings, so the crystal may be unstable against one.", "The values with spin–orbit coupling rest on a further run, with no atom moved. All the others leave it out.", "The hull is built from a list of measured and predicted phases of these elements, in the same method. Most of those were relaxed by a learned potential and then loosely by DFT, which in a few left the potential's cell as it was.", "The formation energy is relative to bcc Rb, trigonal Te and solid Br₂.", "The gap of a halide in r²SCAN+rVV10 is typically 25 to 35% too narrow, by our tests."], "values": {"formation_energy_eV_per_atom": -1.187, "energy_above_hull_meV_per_atom": 0, "cohesive_energy_eV_per_atom": 2.64, "band_gap_eV": 2.01, "gap_is_direct": false, "least_direct_gap_eV": 2.33, "density_g_per_cm3": 4.22, "volume_Å3_per_atom": 34.04, "magnetic_order": "none", "formation_energy_with_spin_orbit_eV_per_atom": -1.179, "band_gap_with_spin_orbit_eV": 1.93, "least_direct_gap_with_spin_orbit_eV": 2.23, "dimensions_of_bonding": 3, "is_polar": false, "nearest_neighbours_Å": {"Te–Br": 2.71, "Rb–Br": 3.78}, "neighbours": {"Rb": "12 Br at 3.78 Å [RbBr₁₂ cuboctahedron]", "Te": "6 Br at 2.71 Å [TeBr₆ octahedron]", "Br": "1 Te at 2.71 Å and 4 Rb at 3.78 Å"}, "lowest_mixture_of_other_formulas": [{"formula": "TeBr4", "space_group": "C2/c", "share_of_atoms": 0.556, "formation_energy_eV_per_atom": -0.4, "structure_is_from": "the Materials Project"}, {"formula": "RbBr", "space_group": "Pm-3m", "share_of_atoms": 0.444, "formation_energy_eV_per_atom": -1.985, "structure_is_from": "the Materials Project"}], "energy_above_that_mixture_meV_per_atom": -82}, "measured": ["The measured optical gap is 2.07 eV, at room temperature, by optical absorption, on precipitated crystals, taken here to be of the form with space group Fm-3m (Mukherjee et al., arXiv:2511.02311, 2025).", "The measured bulk modulus is 15.2 GPa, by x-ray diffraction under pressure, on a powder (Mukherjee et al., arXiv:2511.02311, 2025).", "The measured melting point is 959 K, by differential thermal analysis (quoted by Zubaka et al., Scientific Bulletin of Uzhgorod University, Series Chemistry, 2014).", "Measured: optical gap 2.07 eV (powder, UV-visible absorption edge).", "Measured: optical gap 2.0 eV (300 K, diffuse reflectance)."], "structure": {"cell": {"a": 10.701}, "sites": [["Rb", "8c", 0.25, 0.25, 0.25], ["Te", "4a", 0, 0, 0], ["Br", "24e", 0.2528, 0, 0]], "relaxed_in": "r²SCAN+rVV10", "before_relaxation": {"source": "a calculated one from the Materials Project", "space_group": "Fm-3m", "cell": {"a": 10.852}, "sites": [["Rb", "8c", 0.25, 0.25, 0.25], ["Te", "4a", 0, 0, 0], ["Br", "24e", 0.25, 0, 0]]}}, "notes_on_the_results": {"notes": ["The RbBr in the mixture lies 3 meV per atom below its usual form, which is in space group Fm-3m (COD 9009737).", "Another structure of this formula, one from the Materials Project in space group I4/m, lies 1 meV per atom below the crystal, which counts as a tie, and has nearly the same volume.", "The relaxed crystal is itself among the listed phases, one from the Materials Project, and the Materials Project or the COD lists a sample in its space group.", "No moments survive from a start with parallel spins.", "The band gap is indirect, from W to L. The least direct gap lies at L."]}, "run_times": {"relaxation_and_ground_state": ["The learned potential PET-MAD, first guess at the structure, which DFT may not use (9 atoms): 10 s on 4 vCPUs (AMD EPYC).", "r²SCAN+rVV10 single point, 3 runs (9 atoms): from 6 s (3×3×3 k-mesh) to 8 s (5×5×5 k-mesh) on 4 vCPUs (AMD EPYC), summing to 22 s.", "r²SCAN+rVV10 relaxation (9 atoms, 3×3×3 k-mesh, 6 steps): 11 s on 4 vCPUs (AMD EPYC).", "r²SCAN+rVV10 single point with band energies, 2 runs (9 atoms, 3×3×3 k-mesh): 9 s (bands at 13 k-points) and 10 s (bands at 22 k-points) on 4 vCPUs (AMD EPYC).", "r²SCAN+rVV10+SOC single point with band energies (9 atoms, 3×3×3 k-mesh, bands at 9 k-points): 8 s on 16 vCPUs (AMD EPYC).", "Together these used 6.3 vCPU-minutes."]}}